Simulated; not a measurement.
{"formula": "Mg2Ti3O8", "space_group": "P6_3mc", "property": "band gap under pressure", "method": {"name": "r²SCAN, from cells of slightly less and more volume with the shape and atoms relaxed, at 0 K", "program": "dft", "known_error": "In our tests of r²SCAN on nine mostly stiff crystals without moments, the gap's dE/d ln V was on average 1.0 eV from the measured one and its dE/dP 7 meV per GPa, though a soft crystal's error per GPa can be many times that."}, "notes": ["The remaining notes are on the crystal's structure and ground state.", "In a wide-gap oxide of Ti, V, Nb, Ta, Mo or W, the gap in r²SCAN is typically 0 to 15% below the measured edge of absorption, by our tests."], "caution": "The crystal's structure or ground state is in some doubt; see the notes after the results.", "values": {"gap_slope_with_pressure_meV_per_GPa": 10.0, "gap_slope_with_log_volume_eV": -1.44, "least_direct_gap_slope_with_log_volume_eV": -1.91, "hydrostatic_bulk_modulus_GPa": 144}, "structure": {"cell": {"a": 5.915, "c": 9.341}, "sites": [["Mg", "2b", "1/3", "2/3", 0], ["Mg", "2b", "1/3", "2/3", 0.3931], ["Ti", "6c", 0.1628, 0.8372, 0.6726], ["O", "2a", 0, 0, 0.0649], ["O", "2b", "1/3", "2/3", 0.7856], ["O", "6c", 0.1634, 0.8366, 0.2713], ["O", "6c", 0.4811, 0.5189, 0.5503]], "relaxed_in": "r²SCAN", "starting_structure": "a calculated one from the Materials Project"}, "ground_state": {"method": "r²SCAN", "program": "dft", "energy_above_hull_meV_per_atom": 48, "band_gap_eV": 3.17, "magnetic_order": "none"}, "notes_on_the_results": {"notes": ["With 2% less and more volume (steps of 0.02 in ln V), and the shape and atoms relaxed, the pressure changes by +3.00 and −2.77 GPa, which is a bulk modulus of 144 GPa. Each 1% of volume changes a by 0.20% and c by 0.60%.", "The r²SCAN gap changes by +27 meV when squeezed and by −31 meV when stretched, so dE/d ln V is −1.44 eV and dE/dP is 10.0 meV per GPa.", "The least direct gap changes by +38 meV when squeezed and by −38 meV when stretched, so its dE/d ln V is −1.91 eV and its dE/dP is 13.2 meV per GPa.", "The remaining notes are on the crystal's structure and ground state.", "Learned potentials relaxed some other structures of this formula and put them higher, and DFT didn't calculate them, so one may still be lower."]}, "run_times": {"this_property": ["r²SCAN relaxation in a fixed cell, 5 runs (26 atoms, 196 k-points): from 13 s (2 steps) to 33 s (5 steps) on 16 vCPUs (AMD EPYC), summing to 2.0 min.", "r²SCAN single point with band energies, 3 runs (26 atoms, 48 k-points): from 10 s (bands at 32 k-points) to 12 s (bands at 36 k-points) on 16 vCPUs (AMD EPYC), summing to 33 s.", "Together these used 42 vCPU-minutes."]}}